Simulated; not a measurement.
{"material": "amorphous Hf₀.₉La₀.₁O₁.₉₅ on GaAs", "family": "amorphous insulators on silicon, germanium and other cubic channels", "design": {"channel": "GaAs", "host": "Hf", "guest": "La", "share": 0.1, "nitrogen": 0}, "what": "one cell of amorphous Hf₀.₉La₀.₁O₁.₉₅", "formula": "Hf32La4O70", "method": "Quenched from the melt with the learned potential PET-MAD, which also gave the vibrations, and relaxed with its cell in r²SCAN (our DFT code). The gap with vibrations is from one snapshot, so its difference from the gap at rest is noisy. A gap is at Γ. It passes over one filled level for every 20 anions, and up to as many empty ones that are spread over fewer than ten atoms. The optical permittivity is from r²SCAN in VASP.", "check_against_measurements": {"summary": "This method failed its check, against internal photoemission from one group on 12 channels and photoemission from seven groups on silicon. Between channels, a change in the insulator's conduction edge over the channel's valence edge was 0.68 eV off (root mean square), where 0.5 was allowed and predicting no change gives 0.70. A change of insulator was 0.69 eV off for electrons, against 0.64, and 0.87 for holes, against 0.92. Without silica, both were about twice as far off as predicting no change. Against internal photoemission, the conduction edges of insulators other than silica lay 0.5 eV too low on silicon, on average, and 0.5 eV too high on germanium. Barriers for holes were 0.7 eV too high on average, and Al₂O₃'s and HfO₂'s on silicon 0.9 to 2.3 eV too high. Nine of the alloy channels weren't compared, SiGe among them. The channel's gap, which the barrier for electrons subtracts, is unchecked, as are the density, the permittivity and the bonds.", "properties": {}}, "caveats": ["By our own rule, a cell is partly crystallised if its cations' strongest Bragg peak is over half a perfect crystal's. Glassy ones have 0.15 to 0.4 of it, and some lie between.", "The hybrid's gaps of these glasses can miss those of real films by about 2 eV either way. Silica's is 9.9 eV against a measured 8.9 (Afanas'ev and Stesmans, 2000)."], "quench_ps": 13.8, "partly_crystallised": false, "density_g_cm3": 8.578, "optical_permittivity_zz": 4.169, "gap_ev": {"r2scan": 4.377, "hse06": 5.453, "dielectric_dependent_pbe0": 6.115, "dielectric_dependent_pbe0_with_vibrations": 5.936}, "cations": {"Hf": {"anions_around": 6.312, "median_bond_angstrom": 2.097}, "La": {"anions_around": 8.0, "median_bond_angstrom": 2.553}}, "largest_force_left_ev_angstrom": 0.019, "structure_from_learned_potential": {"lattice_angstrom": [[11.27, 0.0, 0.0], [0.0, 11.27, 0.0], [0.0, 0.0, 11.27]], "sites_fractional": [["Hf", 0.7565, 0.3214, 0.8842], ["Hf", 0.7717, 0.9588, 0.8839], ["Hf", 0.4442, 0.813, 0.8589], ["O", 0.6083, 0.9215, 0.5078], ["O", 0.2946, 0.4452, 0.0049], ["La", 0.4977, 0.5176, 0.4142], ["O", 0.1221, 0.0793, 0.266], ["Hf", 0.4625, 0.2267, 0.2935], ["O", 0.4681, 0.7197, 0.3602], ["O", 0.0588, 0.7977, 0.8027], ["O", 0.3186, 0.0989, 0.6615], ["O", 0.8934, 0.5009, 0.4062], ["O", 0.6882, 0.3608, 0.7341], ["La", 0.0112, 0.4196, 0.0658], ["O", 0.1603, 0.3351, 0.2021], ["O", 0.7384, 0.3251, 0.2232], ["O", 0.4993, 0.6877, 0.6982], ["O", 0.588, 0.3083, 0.3968], ["O", 0.4216, 0.1285, 0.4332], ["Hf", 0.6381, 0.8008, 0.6589], ["O", 0.1032, 0.012, 0.5001], ["Hf", 0.9782, 0.0963, 0.374], ["O", 0.8678, 0.0115, 0.4858], ["O", 0.1719, 0.7449, 0.9988], ["O", 0.7759, 0.4921, 0.9531], ["La", 0.1452, 0.4036, 0.4121], ["Hf", 0.8221, 0.5857, 0.572], ["Hf", 0.3283, 0.0728, 0.845], ["O", 0.2873, 0.8873, 0.8372], ["Hf", 0.1184, 0.913, 0.9322], ["Hf", 0.4927, 0.6965, 0.1631], ["O", 0.8995, 0.7144, 0.4743], ["O", 0.8703, 0.0583, 0.2306], ["O", 0.1397, 0.0527, 0.8156], ["O", 0.778, 0.132, 0.8192], ["O", 0.9323, 0.3387, 0.8382], ["Hf", 0.4589, 0.9879, 0.1059], ["O", 0.3744, 0.2631, 0.1281], ["O", 0.3483, 0.661, 0.8627], ["Hf", 0.9952, 0.1662, 0.8659], ["Hf", 0.4109, 0.5374, 0.7376], ["O", 0.5723, 0.1236, 0.1805], ["O", 0.0577, 0.9077, 0.1051], ["O", 0.6412, 0.8148, 0.8601], ["Hf", 0.6817, 0.4823, 0.1194], ["Hf", 0.8835, 0.8903, 0.1377], ["O", 0.1417, 0.2626, 0.7849], ["Hf", 0.7936, 0.3526, 0.3918], ["O", 0.2032, 0.2002, 0.4556], ["O", 0.6242, 0.6446, 0.0393], ["Hf", 0.8515, 0.6482, 0.301], ["O", 0.9698, 0.7351, 0.2048], ["O", 0.0814, 0.3343, 0.5859], ["O", 0.496, 0.4936, 0.1638], ["O", 0.7785, 0.9214, 0.7003], ["Hf", 0.7445, 0.6685, 0.9085], ["Hf", 0.7475, 0.1598, 0.1405], ["O", 0.3228, 0.6513, 0.1814], ["O", 0.5044, 0.4707, 0.8622], ["O", 0.2268, 0.5207, 0.7255], ["O", 0.4313, 0.8138, 0.0417], ["O", 0.3613, 0.3751, 0.3279], ["O", 0.5483, 0.8712, 0.2161], ["Hf", 0.6271, 0.8124, 0.3713], ["O", 0.6024, 0.1372, 0.6287], ["Hf", 0.2865, 0.7466, 0.4484], ["Hf", 0.1707, 0.6624, 0.838], ["O", 0.8523, 0.2284, 0.0186], ["O", 0.4811, 0.006, 0.9299], ["O", 0.8409, 0.7948, 0.982], ["O", 0.7788, 0.2433, 0.53], ["O", 0.8514, 0.5254, 0.1672], ["Hf", 0.149, 0.7341, 0.1731], ["O", 0.348, 0.0645, 0.2329], ["Hf", 0.2074, 0.17, 0.1352], ["Hf", 0.6073, 0.3132, 0.5908], ["O", 0.1266, 0.5544, 0.1961], ["Hf", 0.2558, 0.0367, 0.3911], ["O", 0.3977, 0.2322, 0.8647], ["Hf", 0.1437, 0.1664, 0.6275], ["O", 0.2897, 0.5703, 0.4395], ["O", 0.7588, 0.6677, 0.7269], ["O", 0.7815, 0.824, 0.2777], ["Hf", 0.2961, 0.4671, 0.1747], ["O", 0.0855, 0.2095, 0.0155], ["O", 0.6661, 0.6169, 0.2741], ["Hf", 0.4678, 0.0268, 0.5773], ["O", 0.2023, 0.8306, 0.3181], ["O", 0.4653, 0.4241, 0.6045], ["O", 0.2663, 0.0365, 0.0186], ["O", 0.6679, 0.6995, 0.5105], ["O", 0.968, 0.1252, 0.6771], ["O", 0.7367, 0.9957, 0.0548], ["O", 0.3546, 0.9146, 0.4844], ["Hf", 0.0694, 0.4243, 0.7431], ["O", 0.0667, 0.5339, 0.8993], ["O", 0.6276, 0.3232, 0.0197], ["Hf", 0.7962, 0.0939, 0.6258], ["O", 0.7005, 0.4612, 0.5148], ["O", 0.4979, 0.9146, 0.7118], ["O", 0.9625, 0.5384, 0.6595], ["La", 0.007, 0.8484, 0.6003], ["O", 0.9506, 0.2662, 0.3638], ["O", 0.9446, 0.9924, 0.917], ["Hf", 0.4444, 0.3504, 0.9759], ["O", 0.1793, 0.7533, 0.5824]]}, "structure_after_r2scan": {"lattice_angstrom": [[11.051, 0.021, -0.093], [0.021, 11.222, -0.233], [-0.093, -0.233, 11.537]], "sites_fractional": [["Hf", 0.749, 0.3193, 0.8835], ["Hf", 0.7684, 0.9626, 0.8796], ["Hf", 0.4469, 0.8115, 0.8569], ["O", 0.6128, 0.9211, 0.5156], ["O", 0.2795, 0.446, 0.0293], ["La", 0.5091, 0.5169, 0.4158], ["O", 0.122, 0.0887, 0.2696], ["Hf", 0.4662, 0.2198, 0.2977], ["O", 0.4692, 0.7161, 0.3653], ["O", 0.0622, 0.7975, 0.7948], ["O", 0.3198, 0.0966, 0.6695], ["O", 0.8915, 0.499, 0.4023], ["O", 0.679, 0.3639, 0.7378], ["La", 0.0223, 0.4258, 0.0595], ["O", 0.1588, 0.3418, 0.2132], ["O", 0.748, 0.3287, 0.2253], ["O", 0.5042, 0.6798, 0.707], ["O", 0.5985, 0.3046, 0.3967], ["O", 0.4327, 0.1237, 0.437], ["Hf", 0.6385, 0.7962, 0.6601], ["O", 0.1036, 0.0158, 0.4946], ["Hf", 0.9727, 0.087, 0.3712], ["O", 0.8638, 0.0058, 0.4826], ["O", 0.1692, 0.7482, 0.9934], ["O", 0.7767, 0.4903, 0.9542], ["La", 0.1422, 0.3913, 0.4198], ["Hf", 0.8267, 0.5887, 0.5689], ["Hf", 0.33, 0.0726, 0.8485], ["O", 0.2873, 0.8853, 0.8381], ["Hf", 0.1161, 0.9144, 0.931], ["Hf", 0.4953, 0.7014, 0.1592], ["O", 0.9005, 0.7176, 0.4741], ["O", 0.864, 0.0604, 0.2273], ["O", 0.1428, 0.0541, 0.8259], ["O", 0.7701, 0.1314, 0.8162], ["O", 0.9257, 0.3361, 0.8318], ["Hf", 0.4575, 0.9897, 0.1026], ["O", 0.3775, 0.2542, 0.1319], ["O", 0.349, 0.6589, 0.8623], ["Hf", 0.9952, 0.1672, 0.8656], ["Hf", 0.4131, 0.5303, 0.7426], ["O", 0.576, 0.123, 0.1793], ["O", 0.0501, 0.9112, 0.1001], ["O", 0.6443, 0.8134, 0.8583], ["Hf", 0.6874, 0.4852, 0.1197], ["Hf", 0.8736, 0.8889, 0.1377], ["O", 0.14, 0.2622, 0.7826], ["Hf", 0.7938, 0.3465, 0.3969], ["O", 0.2173, 0.2015, 0.467], ["O", 0.6293, 0.6453, 0.0409], ["Hf", 0.8557, 0.65, 0.3017], ["O", 0.9689, 0.7478, 0.213], ["O", 0.0697, 0.3254, 0.5877], ["O", 0.4917, 0.5004, 0.1633], ["O", 0.7807, 0.9168, 0.7], ["Hf", 0.7457, 0.6652, 0.9063], ["Hf", 0.7479, 0.1667, 0.1327], ["O", 0.3207, 0.6715, 0.1783], ["O", 0.4951, 0.4634, 0.8717], ["O", 0.2267, 0.5135, 0.7257], ["O", 0.4437, 0.8147, 0.036], ["O", 0.3717, 0.3708, 0.3296], ["O", 0.5364, 0.8728, 0.2272], ["Hf", 0.6256, 0.8145, 0.3764], ["O", 0.6011, 0.1379, 0.6325], ["Hf", 0.2857, 0.7467, 0.4242], ["Hf", 0.1687, 0.6601, 0.8376], ["O", 0.8538, 0.2281, 0.0112], ["O", 0.4859, 0.0062, 0.931], ["O", 0.8446, 0.7899, 0.9822], ["O", 0.7805, 0.2404, 0.5368], ["O", 0.8583, 0.5305, 0.1643], ["Hf", 0.1445, 0.7473, 0.1639], ["O", 0.3498, 0.0664, 0.237], ["Hf", 0.2081, 0.1734, 0.1394], ["Hf", 0.6085, 0.3111, 0.5919], ["O", 0.12, 0.5694, 0.1837], ["Hf", 0.2597, 0.0369, 0.3886], ["O", 0.3863, 0.2346, 0.8831], ["Hf", 0.1431, 0.165, 0.6264], ["O", 0.2764, 0.5677, 0.386], ["O", 0.7627, 0.6636, 0.7257], ["O", 0.7739, 0.824, 0.2759], ["Hf", 0.2914, 0.4852, 0.1986], ["O", 0.0917, 0.2129, 0.0146], ["O", 0.6692, 0.6148, 0.2748], ["Hf", 0.4659, 0.0237, 0.5811], ["O", 0.1989, 0.8461, 0.311], ["O", 0.464, 0.4267, 0.5993], ["O", 0.2717, 0.0321, 0.0251], ["O", 0.6655, 0.6962, 0.5097], ["O", 0.969, 0.1114, 0.6798], ["O", 0.7356, 0.996, 0.049], ["O", 0.3551, 0.9127, 0.4798], ["Hf", 0.0621, 0.4208, 0.7419], ["O", 0.0605, 0.5355, 0.8926], ["O", 0.6276, 0.3225, 0.0251], ["Hf", 0.7933, 0.0873, 0.6229], ["O", 0.7047, 0.4583, 0.5218], ["O", 0.4966, 0.9112, 0.7111], ["O", 0.9717, 0.5427, 0.6516], ["La", 0.0154, 0.8516, 0.5981], ["O", 0.9521, 0.2571, 0.3747], ["O", 0.9435, 0.9935, 0.9088], ["Hf", 0.4337, 0.3578, 0.9933], ["O", 0.1835, 0.7467, 0.5577]]}, "run_times": ["r²SCAN and HSE06 on the channel's crystal in our DFT code (8 atoms): 46 s on 16 vCPUs (Intel Xeon).", "melt, quench and vibrations of the glass with PET-MAD, 6 runs (106 atoms): 1,339 to 1,938 s each on 4 vCPUs (AMD EPYC).", "r²SCAN relaxation of the glass in our DFT code, 6 runs (106 atoms): 173 to 441 s each on 16 vCPUs (AMD EPYC, Intel Xeon).", "levels of the glass in our DFT code, once with HSE06 and twice with dielectric-dependent PBE0, 6 runs (106 atoms): 516 to 2,639 s each on 16 vCPUs (AMD EPYC, Intel Xeon).", "melt and quench of the insulator on the channel with PET-MAD, 10 runs (224 atoms): 978 to 1,154 s each on 16 vCPUs (AMD EPYC, Intel Xeon).", "r²SCAN relaxation of the stack in our DFT code, 10 runs (224 atoms): 276 to 639 s each on 16 vCPUs (AMD EPYC, Intel Xeon)."]}